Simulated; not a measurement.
{"formula": "Mg2ZnSn2", "space_group": "Ibam", "property": "plasma frequency and Fermi velocity", "method": {"name": "r²SCAN", "program": "The DFT code and BoltzTraP2 26.3.1", "known_error": "In our tests on 28 metals, its plasma frequencies missed the measured ones by 13% in the median and were mostly too high, most of all in the magnets Fe and FeSn, at 1.7 and 2.6 times the measured."}, "notes": ["BoltzTraP2 interpolated the bands from 2758 irreducible k-points. The sums over the Fermi surface are at 300 K, without spin–orbit coupling. The plasma frequency is Drude's, unscreened. All electrons are taken to have one mean free path λ, which isn't calculated. Correlations that make electrons heavier are left out.", "The remaining notes are on the crystal's structure and ground state.", "r²SCAN puts grey tin, the reference for Sn, about 0.1 eV per atom too far below white tin, the metal (against the real difference in Mehl et al., arXiv:2010.07168). So a metal's formation energy can be about 0.1 eV too high for each Sn atom, as our fit to measured intermetallics also finds, with a wide scatter. That changes its energy above the hull only where elemental Sn is a competing phase."], "values": {"plasma_frequency_eV": 5.27, "rms_fermi_velocity_1e5_m_per_s": 8.12, "resistivity_times_mean_free_path_1e-16_ohm_m2": 15.6, "lowest_plasma_frequency_eV": 4.34, "highest_plasma_frequency_eV": 5.82, "resistivity_times_mean_free_path_along_best_axis_1e-16_ohm_m2": 13.0, "resistivity_times_mean_free_path_along_worst_axis_1e-16_ohm_m2": 20.3}, "structure": {"cell": {"a": 6.843, "b": 11.814, "c": 5.667}, "sites": [["Mg", "8j", 0.1577, 0.4047, 0], ["Zn", "4a", 0, 0, 0.25], ["Sn", "8j", 0.228, 0.1565, 0]], "relaxed_in": "r²SCAN", "starting_structure": "a calculated one from the Alexandria database"}, "ground_state": {"method": "r²SCAN", "program": "dft", "energy_above_hull_meV_per_atom": 135, "magnetic_order": "none"}, "notes_on_the_results": {"notes": ["The plasma frequency is 5.82 eV along c, 5.53 along b and 4.34 along a, with a root mean square of 5.27. On their own k-mesh, these sums have 0.37 states per eV and atom at the Fermi level.", "The resistivity times λ is 13.0 × 10⁻¹⁶ Ω m² along c, 15.2 along b and 20.3 along a, with a harmonic mean of 15.6."]}, "run_times": {"this_property": ["r²SCAN single point with band energies, 10 runs (10 atoms, 240 k-points): from 7 s (bands at 65 k-points) to 58 s (bands at 320 k-points) on 16 vCPUs, summing to 3.9 min.", "BoltzTraP2, band interpolation and Boltzmann transport, 5 runs (10 atoms, 7 bands): from 9 s (65 irreducible k-points) to 46 s (2,758 irreducible k-points) on 4 vCPUs (Intel Xeon), summing to 94 s.", "Together these used 69 vCPU-minutes."]}}